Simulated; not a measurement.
{"formula": "Hg9(AsO4)4", "space_group": "R3c", "property": "band gap", "method": {"name": "HSE06, without phonons or spin–orbit coupling, but for the values that name the coupling", "program": "dft", "known_error": "In our tests on 150 semiconductors to which it gave 1 to 4 eV, HSE06 missed the measured gap by 0.3 eV on average, and was up to about 1 eV too narrow in ionic ones."}, "notes": ["HSE06's band edges were sought on its k-mesh, at points where the ground state's bands lie at or near their edges, and where its own levels pointed to a narrower gap. So a place that symmetry doesn't fix is usually taken from those bands, and is only rough.", "The change that spin–orbit coupling makes to the gap is from HSE06 made self-consistent with it.", "Coordinates of k are in the reciprocal axes of the conventional cell."], "structure": {"cell": {"a": 16.736, "c": 10.958}, "sites": [["Hg", "18b", 0.0314, 0.2089, 0], ["Hg", "18b", 0.0636, 0.4952, 0.4406], ["Hg", "18b", 0.1653, 0.0582, 0.7981], ["As", "6a", 0, 0, 0.0836], ["As", "18b", 0.0933, 0.4073, 0.1672], ["O", "6a", 0, 0, 0.4319], ["O", "18b", 0.0078, 0.0978, 0.1457], ["O", "18b", 0.0117, 0.2972, 0.1349], ["O", "18b", 0.0452, 0.4649, 0.235], ["O", "18b", 0.1409, 0.4669, 0.0377], ["O", "18b", 0.1722, 0.4033, 0.2626]], "relaxed_in": "r²SCAN", "starting_structure": "a calculated one from the Materials Project"}, "values": {"band_gap_eV": 3.07, "gap_type": "indirect, but nearly direct", "valence_top_at": "near k = (0.17, 0, 0.67)", "conduction_bottom_at": "near k = (1, 0, 0.11)", "least_direct_gap_eV": 3.09, "least_direct_gap_at": "near k = (0.92, 0, 0.17)", "band_gap_with_spin_orbit_eV": 3.07, "least_direct_gap_with_spin_orbit_eV": 3.08}, "ground_state": {"method": "r²SCAN", "program": "dft", "energy_above_hull_meV_per_atom": 1, "band_gap_eV": 2.3, "band_gap_with_spin_orbit_eV": 2.29, "magnetic_order": "none"}, "notes_on_the_results": {"notes": ["At their nearest, the two edges' k-points lie 0.15 Å⁻¹ apart."]}, "run_times": {"this_property": ["HSE06 single point with band energies, 2 runs (58 atoms, bands at 3 k-points): 98 s (4 k-points) and 2.0 min (2×2×2 k-mesh) on 32 vCPUs (Intel Xeon).", "HSE06+SOC single point with band energies (58 atoms, 4 k-points, bands at 3 k-points): 29 min on 32 vCPUs (Intel Xeon).", "Together these used 17 vCPU-hours."]}}